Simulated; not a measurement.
{"formula": "Cu3NiO6", "space_group": "Cmmm", "property": "band gap", "method": {"name": "HSE06, without phonons or spin–orbit coupling", "program": "dft", "known_error": "In our tests HSE06 left no gap in two magnets that are measured to have one of about 1 eV or more."}, "notes": ["The calculation keeps the crystal's symmetry, so it could miss a gap that needs orbitals or charges to order, or atoms to pair.", "The remaining notes are on the crystal's structure and ground state.", "r²SCAN+U can choose the wrong magnetic order, or give one to a crystal that really has none."], "caution": "Some of these results are doubtful; see the notes after them.", "structure": {"cell": {"a": 7.055, "b": 9.473, "c": 2.922}, "sites": [["Cu", "2a", 0, 0, 0], ["Cu", "4f", 0.25, 0.25, 0.5], ["Ni", "2b", 0.5, 0, 0], ["O", "4j", 0, 0.3648, 0.5], ["O", "8p", 0.1876, 0.1286, 0]], "relaxed_in": "r²SCAN+U (U = 2.4 eV on Ni)", "starting_structure": "a calculated one from the Alexandria database"}, "values": {"band_gap_eV": 0.0, "sizes_of_the_largest_moments_within_atomic_spheres_μB": {"Cu": 1.09, "Ni": 1.08, "O": 0.39}}, "ground_state": {"method": "r²SCAN+U", "program": "dft", "energy_above_hull_meV_per_atom": 88, "band_gap_eV": 0.0, "magnetic_order": "ferrimagnetic"}, "notes_on_the_results": {"notes": ["It isn't counted as a half-metal in HSE06: the majority spin has a gap of 1.93 eV, but the Fermi level lies at or beyond its lower edge.", "HSE06 was started in more than one way, since it can stay in whichever state of an open shell it begins with.", "The run that is given began from a filling of the orbitals that a search in PBEsol+U had found, with a U on the d or f orbitals in its semilocal first stage alone.", "A run of HSE06 from other starting orbitals ended 0.7 meV per atom lower, in another magnetic state, with a net moment of 5.0 μB in its cell of 10 atoms and a gap of about 0.7 eV.", "The result that is given keeps the ground state's order, and has 3.0 μB there.", "HSE06's run for the gap ends with other moments than the ground state's: the net moment per formula unit goes from 2.06 to 3.00 μB.", "The remaining notes are on the crystal's structure and ground state.", "The crystal comes out as a metal with its U, which suits insulators: a U favours moments, and an order of charges or orbitals that would open a gap can be missed."]}, "run_times": {"this_property": ["HSE06 single point with band energies, 2 runs (10 atoms, 150 k-points, bands at 12 k-points, spin-polarised): 5.2 to 5.5 min each on 16 vCPUs (AMD EPYC).", "PBEsol+U single point, 2 runs (10 atoms, 45 k-points, spin-polarised): 7 to 9 s each on 4 vCPUs (AMD EPYC).", "PBEsol+U search for the lowest filling of the orbitals (10 atoms, 45 k-points, spin-polarised, light settings): 19 s on 4 vCPUs (AMD EPYC).", "Together these used 2.9 vCPU-hours."]}}